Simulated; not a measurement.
{"formula": "Mg4Ni3Rh", "space_group": "R-3m", "property": "relaxed structure and formation energy", "method": {"name": "r²SCAN", "program": "dft", "known_error": "On alloys and other crystals with few anions or none in our tests, it missed measured formation enthalpies by 0.05 eV per atom and volumes by 1.5% on average. Its competing phases and elements may have used any of our builds. Put on one zero, their energies agreed within 0.13 meV per atom in nine of ten, but about one magnetic run in fifty ended in another state."}, "notes": ["A learned potential took the relaxation's first steps, and DFT finished it. No distortion of lower symmetry was looked for, except any that an order of spins or orbitals brings, so the crystal may be unstable against one.", "The hull is built from a list of measured and predicted phases of these elements, in the same method. Most of those were relaxed by a learned potential and then loosely by DFT, which in a few left the potential's cell as it was.", "In our tests the cohesive energies of 22 transition metals missed by 0.4 eV per atom on average, and a compound carries its elements' errors in proportion.", "The states at the Fermi level are averaged over about 0.1 eV.", "A label such as Mg1 counts that element's sites, in the structure's order.", "The formation energy is relative to hcp Mg, ferromagnetic fcc Ni and fcc Rh.", "Our list of phases has no other structure of this formula, so none was compared."], "values": {"formation_energy_eV_per_atom": -0.211, "energy_above_hull_meV_per_atom": 50, "cohesive_energy_eV_per_atom": 3.49, "band_gap_eV": 0.0, "states_at_fermi_level_per_eV_per_atom": 0.18, "unenhanced_sommerfeld_coefficient_mJ_per_K2_per_mol_of_atoms": 0.43, "density_g_per_cm3": 5.62, "volume_Å3_per_atom": 13.91, "magnetic_order": "none", "dimensions_of_bonding": 3, "is_polar": false, "nearest_neighbours_Å": {"Mg–Ni": 2.59, "Mg–Rh": 2.63}, "neighbours": {"Mg1": "5 Ni (1 at 2.61, 3 at 2.62 and 1 at 2.65 Å), 3 Rh at 2.63 Å and 6 Mg (3 at 3.03 and 3 at 3.05 Å)", "Mg2": "7 Ni (1 at 2.59 and 6 at 2.62 Å), 1 Rh at 2.64 Å and 6 Mg (3 at 3.02 and 3 at 3.03 Å)", "Ni1": "8 Mg (2 at 2.61 and 6 at 2.62 Å) and 6 Ni at 3.02 Å", "Ni2": "8 Mg (1 at 2.59, 6 at 2.62 and 1 at 2.65 Å), 3 Ni at 3.02 Å and 3 Rh at 3.04 Å", "Rh": "8 Mg (6 at 2.63 and 2 at 2.64 Å) and 6 Ni at 3.04 Å"}, "lowest_mixture_of_other_formulas": [{"formula": "MgNi2", "space_group": "P6_3/mmc", "share_of_atoms": 0.562, "formation_energy_eV_per_atom": -0.167, "structure_is_from": "the Materials Project"}, {"formula": "Mg2Rh", "space_group": "I4/mmm", "share_of_atoms": 0.331, "formation_energy_eV_per_atom": -0.429, "structure_is_from": "the Materials Project"}, {"formula": "Mg44Rh7", "space_group": "F-43m", "share_of_atoms": 0.106, "formation_energy_eV_per_atom": -0.228, "structure_is_from": "the Materials Project"}], "energy_above_that_mixture_meV_per_atom": 50}, "structure": {"cell": {"a": 4.286, "c": 20.98}, "sites": [["Mg", "6c", 0, 0, 0.1243], ["Mg", "6c", 0, 0, 0.3744], ["Ni", "3a", 0, 0, 0], ["Ni", "6c", 0, 0, 0.2507], ["Rh", "3b", 0, 0, 0.5]], "relaxed_in": "r²SCAN", "before_relaxation": {"source": "a calculated one from the Alexandria database", "space_group": "R-3m", "cell": {"a": 4.331, "c": 21.222}, "sites": [["Mg", "6c", 0, 0, 0.1243], ["Mg", "6c", 0, 0, 0.3744], ["Ni", "3a", 0, 0, 0], ["Ni", "6c", 0, 0, 0.2506], ["Rh", "3b", 0, 0, 0.5]]}}, "notes_on_the_results": {"notes": ["No lower state came from starting with parallel spins."]}, "run_times": {"relaxation_and_ground_state": ["The learned potential PET-OMat, first guess at the structure, which DFT may not use (8 atoms): 8 s on 4 vCPUs (AMD EPYC).", "r²SCAN single point, 5 runs (8 atoms): from 8 s (256 k-points, light settings) to 16 s (864 k-points) on 4 vCPUs (AMD EPYC), summing to 57 s.", "r²SCAN relaxation (8 atoms, 392 k-points, 4 steps): 13 s on 4 vCPUs (AMD EPYC).", "r²SCAN relaxation (8 atoms, 864 k-points, 5 steps): 13 s on 16 vCPUs (AMD EPYC).", "r²SCAN single point with band energies (8 atoms, 500 k-points, bands at 213 k-points): 9 s on 16 vCPUs (AMD EPYC).", "Together these used 11 vCPU-minutes."]}}